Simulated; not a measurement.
{"formula": "Li2SrSiO4", "space_group": "P3_121", "property": "spin–orbit splittings at the band edges", "method": {"name": "r²SCAN with spin–orbit coupling", "program": "dft", "known_error": "In our tests on 11 semiconductors with no atom heavier than tellurium, r²SCAN's split-off energies were typically 5% under the measured ones (in Carrier and Wei, arXiv:cond-mat/0403409), while its gaps are usually too narrow, and its spin splittings have had only one test against measurement (Sakano et al., arXiv:1205.3005)."}, "notes": ["The bands, and so the gap, were made self-consistent with spin–orbit coupling, with no atom moved.", "The remaining notes are on the crystal's structure and ground state.", "The gap in r²SCAN is typically 20 to 30% too narrow, by our tests."], "values": {"r²SCAN_gap_without_the_coupling_eV": 5.38, "r²SCAN_gap_with_the_coupling_eV": 5.38, "valence_top_at": "M", "conduction_bottom_at": "Γ", "valence_spin_splitting_meV": 0, "valence_spin_splitting_coefficient_α_eV_Å": "under 0.05", "conduction_spin_splitting_meV": 0, "conduction_spin_splitting_coefficient_α_eV_Å": "under 0.05"}, "structure": {"cell": {"a": 5.014, "c": 12.435}, "sites": [["Li", "6c", 0.0724, 0.4093, 0.4208], ["Sr", "3a", 0.4178, 0, "1/3"], ["Si", "3b", 0.2778, 0, "5/6"], ["O", "6c", 0.0352, 0.4856, 0.0602], ["O", "6c", 0.0679, 0.7612, 0.4963]], "relaxed_in": "r²SCAN", "starting_structure": "a calculated one from the Materials Project"}, "ground_state": {"method": "r²SCAN", "program": "dft", "energy_above_hull_meV_per_atom": 0, "magnetic_order": "none"}, "notes_on_the_results": {"notes": ["Without the coupling, neither edge is a threefold level that lies clear of the other bands, so no split-off energy is given.", "Spins at the valence edge: the band's two branches lie within 1 meV of each other. Near M they have no splitting that is linear in k, or one with a coefficient under 0.05 eV Å. The fit gives about 0.009, which is too small to be resolved here.", "Spins at the conduction edge: the band's two branches lie within 1 meV of each other. Near Γ they have no splitting that is linear in k, or one with a coefficient under 0.05 eV Å."]}, "run_times": {"this_property": ["r²SCAN+SOC single point with band energies (24 atoms, 50 k-points, with a search for the band edges over many further k-points): 45 s on 16 vCPUs (AMD EPYC)."]}}